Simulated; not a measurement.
{"formula": "Cd4SeS3", "space_group": "Pmn2_1", "property": "band gap's change with temperature", "method": {"name": "the non-adiabatic theory of Allen, Heine and Cardona, with r²SCAN's electrons and harmonic phonons from displaced atoms in a supercell, and a learned potential's thermal expansion", "program": "VASP 6.6.1, with our DFT code for the Born charges, the electronic permittivity and the expansion's effect on the gap; UPET 0.3.1 for the learned potentials; phonopy 4.13.0 to test the phonons; and our own scripts for the force constants, the longest polar waves, Fröhlich's estimate and the expansion", "known_error": "In our tests on tetrahedral group IV, III–V and II–VI semiconductors, 12 slopes near 300 K were typically 12% off measurement, mostly too gentle, and 15 zero-point shifts 40% off (most against the values in Miglio et al., arXiv:2011.12765), mostly too large in size, but other crystals may err far more: in LiH the method missed nearly all of the gap's measured fall from 0 to 300 K."}, "notes": ["Each shift, and each change of the cell, is from the static crystal, whose atoms are at rest. A band edge's shift is positive upward in energy. The edges' wave vectors are the ground state's, and a real or warm crystal may order its valleys otherwise. Excitons, spin–orbit coupling and the phonons' anharmonicity are left out.", "The thermal expansion is by the quasi-harmonic approximation to first order, in the learned potential PET-OMAD, on a structure that the potential relaxed and DFT didn't. Its strains are put on the cell that is given, and DFT gives their effect on the gap.", "Such potentials' expansions are typically 10 to 20% off measurement, and sometimes far more, and they often err on which axis expands more.", "The phonons were calculated in one supercell, of 64 atoms and with one wave vector for its electrons, and interpolated to a mesh of 10×10×12, with a correction for longer polar waves.", "A broadening of the levels by 20 meV leaves the polar phonons' part of the slope unsure by about 20%, and usually too steep.", "The interpolation has the atoms' dipoles but not their quadrupoles, which overstates the piezoelectric coupling to sound, and can steepen the gap's fall by a few hundredths of a meV/K.", "The vibrations are calculated without rVV10, in the cell that was relaxed with it.", "Fröhlich's binding, αħω, is what the field of the polar phonons alone would give a carrier at its band edge, and is only for comparison. Its mass is the square of the mean of √m over directions and over the edge's bands, a polar phonon's energy from the edge.", "The gap at 300 K is the ground state's gap plus the shift, so it has that gap's error.", "The remaining notes are on the crystal's structure and ground state.", "The gap in r²SCAN+rVV10 is typically 20 to 30% too narrow, by our tests."], "structure": {"cell": {"a": 8.371, "b": 7.25, "c": 6.812}, "sites": [["Cd", "2a", 0, 0.163, 0], ["Cd", "2a", 0, 0.8217, 0.4838], ["Cd", "4b", 0.2439, 0.6624, 0.9828], ["Se", "2a", 0, 0.1649, 0.6116], ["S", "2a", 0, 0.8295, 0.1113], ["S", "4b", 0.2491, 0.3342, 0.1104]], "relaxed_in": "r²SCAN+rVV10", "starting_structure": "a calculated one from the Alexandria database"}, "values": {"slope_at_300_K_meV_per_K": -0.4, "zero_point_shift_meV": -90, "shift_at_300_K_meV": -175, "change_from_0_to_300_K_meV": -85, "band_gap_at_300_K_in_r²SCAN+rVV10_eV": 1.28, "by_vibrations_at_a_fixed_lattice": {"slope_at_300_K_meV_per_K": -0.37, "zero_point_shift_meV": -80, "shift_at_300_K_meV": -161}, "by_thermal_expansion": {"slope_at_300_K_meV_per_K": -0.03, "zero_point_shift_meV": -10, "shift_at_300_K_meV": -13}, "valence_edge_at_a_fixed_lattice": {"at": "Γ", "slope_at_300_K_meV_per_K": 0.18, "zero_point_shift_meV": 47, "shift_at_300_K_meV": 84}, "conduction_edge_at_a_fixed_lattice": {"at": "Γ", "slope_at_300_K_meV_per_K": -0.19, "zero_point_shift_meV": -33, "shift_at_300_K_meV": -77}, "frohlich_coupling": {"hole": 1.3, "electron": 0.51}, "frohlich_binding_meV": {"hole": 44, "electron": 17}, "frohlich_mass_m_e": {"hole": 0.95, "electron": 0.14}, "mean_electronic_permittivity": 5.6, "mean_static_permittivity": 9.0, "mean_polar_phonon_meV": 34, "mean_phonon_meV": 20, "rms_displacement_along_one_axis_pm": {"S": {"0 K": 5.3, "300 K": 11.9}, "Se": {"0 K": 4.5, "300 K": 12.2}, "Cd": {"0 K": 4.7, "300 K": 13.7}}, "volume_change_in_a_learned_potential_percent": {"0 K": 0.42, "300 K": 0.58}, "axes_change_at_300_K_in_a_learned_potential_percent": {"a": 0.21, "b": 0.17, "c": 0.19}}, "ground_state": {"method": "r²SCAN+rVV10", "program": "our DFT code", "energy_above_hull_meV_per_atom": 2, "band_gap_eV": 1.46, "magnetic_order": "none"}, "notes_on_the_results": {"notes": ["A second learned potential, PET-MAD, gives its own expansion, likewise of a structure that it relaxed, which moves the gap by −9 meV at 0 K and −12 meV at 300 K, with a slope of −0.030 meV/K.", "Halving that mesh moves the shifts at 0 and 300 K by 19 and 8 meV, and the slope by 0.04 meV/K.", "In VASP's runs for the vibrations, the gap between the wave vectors of the ground state's edges is 1.50 eV before any shift."]}, "run_times": {"this_property": ["Our DFT code, r²SCAN single point (16 atoms, 72 k-points): 31 s on 4 vCPUs (AMD EPYC).", "Our DFT code, r²SCAN DFPT permittivity and Born charges with their ground state (16 atoms, 72 k-points, further k-points of its own for the field's response): 4.4 min on 16 vCPUs (Intel Xeon).", "The learned potential PET-OMAD, relaxation, and quasi-harmonic phonons in supercells (16-atom unit cell): 2.5 min on 4 vCPUs (AMD EPYC).", "Our DFT code, r²SCAN+rVV10 single point, 7 runs (16 atoms, 96 k-points): 12 to 16 s each on 16 vCPUs (AMD EPYC), summing to 96 s.", "Our DFT code, r²SCAN+rVV10 single point with band energies, 7 runs (16 atoms, 24 k-points, bands at 30 k-points): 10 to 14 s each on 16 vCPUs (AMD EPYC), summing to 83 s.", "The learned potential PET-MAD, relaxation, and quasi-harmonic phonons in supercells (16-atom unit cell): 4.5 min on 4 vCPUs (AMD EPYC)."]}}